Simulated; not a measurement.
{"material": "amorphous Mg₀.₅Ta₀.₅O₁.₂₇N₀.₃₂ on 4H-SiC", "family": "amorphous insulators on GaN and silicon carbide", "design": {"channel": "4H-SiC", "host": "Mg", "guest": "Ta", "share": 0.5, "nitrogen": 0.2}, "what": "one periodic stack of amorphous Mg₀.₅Ta₀.₅O₁.₂₇N₀.₃₂ and 4H-SiC(0001), with two interfaces", "formula": "Mg20Ta20C120H24N14O61Si120", "method": "Quenched from the melt with the learned potential PET-MAD, and partly relaxed in r²SCAN with the channel's inner planes held. The barriers use this stack's line-up, HSE06 edges for the channel, and dielectric-dependent PBE0 edges for the vibrating glass. The channel is two mirrored halves, whose backs are capped with hydrogen and face each other across a gap.", "check_against_measurements": {"summary": "Barriers for holes were compared with 18 photoemission values from three groups, mostly of simple oxides on GaN. A change of insulator within one group's values was 0.63 eV off, against 1.03 eV for predicting no change, but among the metal oxides alone it was hardly better than predicting no change. Barriers for electrons failed the same check (1.6 eV off, no better than no change), and oxynitrides, the interface's own dipole and the other properties are unchecked.", "properties": {"barrier for holes": {"bar": "missed, with an error in a change of 0.63 eV, where 0.5 was allowed and predicting no change gives 1.03", "least_change_taken_as_resolved": "0.65 eV"}}, "failed": {"barrier for electrons": "an error in a change of 1.63 eV, against a bar of 0.50 and 1.60 for predicting no change"}}, "known_limit": "Against 12 measured cases on GaN and SiC, ten of this method's conduction edges were within about 0.8 eV, as often high as low. MgO's was about 3 eV too low, and that of an oxide of Al and Ti 1.5 eV too high. So a change in the barrier for electrons between insulators was no better than predicting none.", "caveats": ["By our own rule, a cell is partly crystallised if its cations' strongest Bragg peak is over half a perfect crystal's. Glassy ones have 0.15 to 0.4 of it, and some lie between.", "The hybrid's gaps of these glasses can miss those of real films by about 2 eV either way. Silica's is 9.9 eV against a measured 8.9 (Afanas'ev and Stesmans, 2000), and MgO's barriers on GaN are 2.3 eV for holes and 0.1 for electrons, against a measured 1.2 and 2.8 (Supardan and colleagues, 2019)."], "why_null": "On GaN, this method put the conduction edge about 3 eV too low for MgO, and 1.5 eV too high for an oxide of Al and Ti, so it gives no barrier for electrons for insulators like those.", "quench_ps": 14.1, "partly_crystallised": false, "strongest_bragg_peak_of_the_cations": 0.303, "barriers_ev": {"electrons": null, "holes": 1.766}, "r2scan_gap_at_one_k_point_ev": 1.42, "largest_force_left_ev_angstrom": 0.063, "structure_from_learned_potential": {"lattice_angstrom": [[9.228, 5.328, 0.0], [-9.228, 5.328, 0.0], [0.0, 0.0, 45.604]], "sites_fractional": [["Si", 0.9998, 0.5044, 0.6001], ["Si", 0.166, 0.84, 0.6014], ["Si", 0.0024, 0.0061, 0.6013], ["Si", 0.1705, 0.3397, 0.601], ["Si", 0.3352, 0.6732, 0.6008], ["Si", 0.3364, 0.174, 0.601], ["Si", 0.5011, 0.5044, 0.601], ["Si", 0.6672, 0.8385, 0.6008], ["Si", 0.5023, 0.0027, 0.6006], ["Si", 0.67, 0.3394, 0.5995], ["Si", 0.8357, 0.6726, 0.5999], ["Si", 0.8352, 0.1686, 0.6008], ["C", 0.1669, 0.6722, 0.5876], ["C", 0.3353, 0.0051, 0.588], ["C", 0.169, 0.1714, 0.5872], ["C", 0.3358, 0.5055, 0.5869], ["C", 0.5022, 0.8377, 0.5862], ["C", 0.5021, 0.3381, 0.5868], ["C", 0.6676, 0.6713, 0.5874], ["C", 0.8346, 0.0025, 0.5869], ["C", 0.6688, 0.171, 0.5874], ["C", 0.8344, 0.5051, 0.5862], ["C", 0.0009, 0.8389, 0.5868], ["C", 0.0014, 0.3371, 0.5876], ["Si", 0.1666, 0.6677, 0.546], ["Si", 0.3334, 0.0007, 0.5461], ["Si", 0.167, 0.1672, 0.5459], ["Si", 0.3338, 0.501, 0.5458], ["Si", 0.5005, 0.8339, 0.5455], ["Si", 0.5001, 0.3341, 0.5456], ["Si", 0.6665, 0.6675, 0.5458], ["Si", 0.8334, 0.0001, 0.5457], ["Si", 0.667, 0.1671, 0.5458], ["Si", 0.8335, 0.5009, 0.5452], ["Si", 0.0002, 0.8343, 0.5457], ["Si", 0.0003, 0.3339, 0.5459], ["C", 0.1667, 0.5, 0.532], ["C", 0.3333, 0.8333, 0.532], ["C", 0.1667, 1.0, 0.532], ["C", 0.3333, 0.3333, 0.532], ["C", 0.5, 0.6667, 0.532], ["C", 0.5, 0.1667, 0.532], ["C", 0.6667, 0.5, 0.532], ["C", 0.8333, 0.8333, 0.532], ["C", 0.6667, 1.0, 0.532], ["C", 0.8333, 0.3333, 0.532], ["C", 0.0, 0.6667, 0.532], ["C", 0.0, 0.1667, 0.532], ["Si", 0.1667, 0.5, 0.4905], ["Si", 0.3333, 0.8333, 0.4905], ["Si", 0.1667, 1.0, 0.4905], ["Si", 0.3333, 0.3333, 0.4905], ["Si", 0.5, 0.6667, 0.4905], ["Si", 0.5, 0.1667, 0.4905], ["Si", 0.6667, 0.5, 0.4905], ["Si", 0.8333, 0.8333, 0.4905], ["Si", 0.6667, 1.0, 0.4905], ["Si", 0.8333, 0.3333, 0.4905], ["Si", 0.0, 0.6667, 0.4905], ["Si", 0.0, 0.1667, 0.4905], ["C", 0.1667, 0.6667, 0.4767], ["C", 0.3333, 0.0, 0.4767], ["C", 0.1667, 0.1667, 0.4767], ["C", 0.3333, 0.5, 0.4767], ["C", 0.5, 0.8333, 0.4767], ["C", 0.5, 0.3333, 0.4767], ["C", 0.6667, 0.6667, 0.4767], ["C", 0.8333, 0.0, 0.4767], ["C", 0.6667, 0.1667, 0.4767], ["C", 0.8333, 0.5, 0.4767], ["C", 0.0, 0.8333, 0.4767], ["C", 0.0, 0.3333, 0.4767], ["Si", 0.1667, 0.6667, 0.4353], ["Si", 0.3333, 0.0, 0.4353], ["Si", 0.1667, 0.1667, 0.4353], ["Si", 0.3333, 0.5, 0.4353], ["Si", 0.5, 0.8333, 0.4353], ["Si", 0.5, 0.3333, 0.4353], ["Si", 0.6667, 0.6667, 0.4353], ["Si", 0.8333, 0.0, 0.4353], ["Si", 0.6667, 0.1667, 0.4353], ["Si", 0.8333, 0.5, 0.4353], ["Si", 0.0, 0.8333, 0.4353], ["Si", 0.0, 0.3333, 0.4353], ["C", 1.0, 0.5, 0.4216], ["C", 0.1667, 0.8333, 0.4216], ["C", 0.0, 0.0, 0.4216], ["C", 0.1667, 0.3333, 0.4216], ["C", 0.3333, 0.6667, 0.4216], ["C", 0.3333, 0.1667, 0.4216], ["C", 0.5, 0.5, 0.4216], ["C", 0.6667, 0.8333, 0.4216], ["C", 0.5, 1.0, 0.4216], ["C", 0.6667, 0.3333, 0.4216], ["C", 0.8333, 0.6667, 0.4216], ["C", 0.8333, 0.1667, 0.4216], ["Si", 1.0, 0.5, 0.3801], ["Si", 0.1667, 0.8333, 0.3801], ["Si", 0.0, 0.0, 0.3801], ["Si", 0.1667, 0.3333, 0.3801], ["Si", 0.3333, 0.6667, 0.3801], ["Si", 0.3333, 0.1667, 0.3801], ["Si", 0.5, 0.5, 0.3801], ["Si", 0.6667, 0.8333, 0.3801], ["Si", 0.5, 1.0, 0.3801], ["Si", 0.6667, 0.3333, 0.3801], ["Si", 0.8333, 0.6667, 0.3801], ["Si", 0.8333, 0.1667, 0.3801], ["C", 0.1667, 0.6667, 0.3662], ["C", 0.3333, 0.0, 0.3662], ["C", 0.1667, 0.1667, 0.3662], ["C", 0.3333, 0.5, 0.3662], ["C", 0.5, 0.8333, 0.3662], ["C", 0.5, 0.3333, 0.3662], ["C", 0.6667, 0.6667, 0.3662], ["C", 0.8333, 0.0, 0.3662], ["C", 0.6667, 0.1667, 0.3662], ["C", 0.8333, 0.5, 0.3662], ["C", 0.0, 0.8333, 0.3662], ["C", 0.0, 0.3333, 0.3662], ["H", 0.1667, 0.6667, 0.3428], ["H", 0.3333, 0.0, 0.3428], ["H", 0.1667, 0.1667, 0.3428], ["H", 0.3333, 0.5, 0.3428], ["H", 0.5, 0.8333, 0.3428], ["H", 0.5, 0.3333, 0.3428], ["H", 0.6667, 0.6667, 0.3428], ["H", 0.8333, 0.0, 0.3428], ["H", 0.6667, 0.1667, 0.3428], ["H", 0.8333, 0.5, 0.3428], ["H", 0.0, 0.8333, 0.3428], ["H", 0.0, 0.3333, 0.3428], ["Si", 0.9974, 0.4995, 0.0006], ["Si", 0.1626, 0.8326, 0.0005], ["Si", 0.9968, 0.998, 0.9979], ["Si", 0.1697, 0.3356, 0.9984], ["Si", 0.3337, 0.6667, 0.0023], ["Si", 0.3294, 0.1644, 0.9975], ["Si", 0.5, 0.5009, 0.0011], ["Si", 0.6662, 0.8318, 0.9995], ["Si", 0.5007, 0.9998, 0.0005], ["Si", 0.6649, 0.3321, 0.0014], ["Si", 0.8323, 0.6652, 0.9958], ["Si", 0.8311, 0.1656, 0.0011], ["C", 0.165, 0.6671, 0.0142], ["C", 0.3324, 0.9996, 0.0126], ["C", 0.166, 0.1669, 0.0125], ["C", 0.3322, 0.4995, 0.0144], ["C", 0.5003, 0.8342, 0.0141], ["C", 0.4967, 0.3298, 0.0132], ["C", 0.6677, 0.6668, 0.0135], ["C", 0.832, 0.9996, 0.0137], ["C", 0.6649, 0.1658, 0.0144], ["C", 0.8311, 0.4985, 0.0134], ["C", 0.9975, 0.832, 0.013], ["C", 0.0007, 0.3333, 0.0128], ["Si", 0.166, 0.667, 0.0555], ["Si", 0.3328, 0.0002, 0.0549], ["Si", 0.1666, 0.1667, 0.0543], ["Si", 0.333, 0.4995, 0.0555], ["Si", 0.5005, 0.8337, 0.0554], ["Si", 0.499, 0.3324, 0.055], ["Si", 0.6678, 0.6672, 0.0547], ["Si", 0.8335, 0.9996, 0.0549], ["Si", 0.6663, 0.1665, 0.0557], ["Si", 0.8328, 0.5003, 0.0549], ["Si", 0.999, 0.8329, 0.0544], ["Si", 0.0005, 0.3331, 0.0549], ["C", 0.1667, 0.5, 0.0689], ["C", 0.3333, 0.8333, 0.0689], ["C", 0.1667, 1.0, 0.0689], ["C", 0.3333, 0.3333, 0.0689], ["C", 0.5, 0.6667, 0.0689], ["C", 0.5, 0.1667, 0.0689], ["C", 0.6667, 0.5, 0.0689], ["C", 0.8333, 0.8333, 0.0689], ["C", 0.6667, 1.0, 0.0689], ["C", 0.8333, 0.3333, 0.0689], ["C", 0.0, 0.6667, 0.0689], ["C", 0.0, 0.1667, 0.0689], ["Si", 0.1667, 0.5, 0.1104], ["Si", 0.3333, 0.8333, 0.1104], ["Si", 0.1667, 1.0, 0.1104], ["Si", 0.3333, 0.3333, 0.1104], ["Si", 0.5, 0.6667, 0.1104], ["Si", 0.5, 0.1667, 0.1104], ["Si", 0.6667, 0.5, 0.1104], ["Si", 0.8333, 0.8333, 0.1104], ["Si", 0.6667, 1.0, 0.1104], ["Si", 0.8333, 0.3333, 0.1104], ["Si", 0.0, 0.6667, 0.1104], ["Si", 0.0, 0.1667, 0.1104], ["C", 0.1667, 0.6667, 0.1243], ["C", 0.3333, 0.0, 0.1243], ["C", 0.1667, 0.1667, 0.1243], ["C", 0.3333, 0.5, 0.1243], ["C", 0.5, 0.8333, 0.1243], ["C", 0.5, 0.3333, 0.1243], ["C", 0.6667, 0.6667, 0.1243], ["C", 0.8333, 0.0, 0.1243], ["C", 0.6667, 0.1667, 0.1243], ["C", 0.8333, 0.5, 0.1243], ["C", 0.0, 0.8333, 0.1243], ["C", 0.0, 0.3333, 0.1243], ["Si", 0.1667, 0.6667, 0.1656], ["Si", 0.3333, 0.0, 0.1656], ["Si", 0.1667, 0.1667, 0.1656], ["Si", 0.3333, 0.5, 0.1656], ["Si", 0.5, 0.8333, 0.1656], ["Si", 0.5, 0.3333, 0.1656], ["Si", 0.6667, 0.6667, 0.1656], ["Si", 0.8333, 0.0, 0.1656], ["Si", 0.6667, 0.1667, 0.1656], ["Si", 0.8333, 0.5, 0.1656], ["Si", 0.0, 0.8333, 0.1656], ["Si", 0.0, 0.3333, 0.1656], ["C", 1.0, 0.5, 0.1793], ["C", 0.1667, 0.8333, 0.1793], ["C", 0.0, 0.0, 0.1793], ["C", 0.1667, 0.3333, 0.1793], ["C", 0.3333, 0.6667, 0.1793], ["C", 0.3333, 0.1667, 0.1793], ["C", 0.5, 0.5, 0.1793], ["C", 0.6667, 0.8333, 0.1793], ["C", 0.5, 1.0, 0.1793], ["C", 0.6667, 0.3333, 0.1793], ["C", 0.8333, 0.6667, 0.1793], ["C", 0.8333, 0.1667, 0.1793], ["Si", 1.0, 0.5, 0.2208], ["Si", 0.1667, 0.8333, 0.2208], ["Si", 0.0, 0.0, 0.2208], ["Si", 0.1667, 0.3333, 0.2208], ["Si", 0.3333, 0.6667, 0.2208], ["Si", 0.3333, 0.1667, 0.2208], ["Si", 0.5, 0.5, 0.2208], ["Si", 0.6667, 0.8333, 0.2208], ["Si", 0.5, 1.0, 0.2208], ["Si", 0.6667, 0.3333, 0.2208], ["Si", 0.8333, 0.6667, 0.2208], ["Si", 0.8333, 0.1667, 0.2208], ["C", 0.1667, 0.6667, 0.2347], ["C", 0.3333, 0.0, 0.2347], ["C", 0.1667, 0.1667, 0.2347], ["C", 0.3333, 0.5, 0.2347], ["C", 0.5, 0.8333, 0.2347], ["C", 0.5, 0.3333, 0.2347], ["C", 0.6667, 0.6667, 0.2347], ["C", 0.8333, 0.0, 0.2347], ["C", 0.6667, 0.1667, 0.2347], ["C", 0.8333, 0.5, 0.2347], ["C", 0.0, 0.8333, 0.2347], ["C", 0.0, 0.3333, 0.2347], ["H", 0.1667, 0.6667, 0.2581], ["H", 0.3333, 0.0, 0.2581], ["H", 0.1667, 0.1667, 0.2581], ["H", 0.3333, 0.5, 0.2581], ["H", 0.5, 0.8333, 0.2581], ["H", 0.5, 0.3333, 0.2581], ["H", 0.6667, 0.6667, 0.2581], ["H", 0.8333, 0.0, 0.2581], ["H", 0.6667, 0.1667, 0.2581], ["H", 0.8333, 0.5, 0.2581], ["H", 0.0, 0.8333, 0.2581], ["H", 0.0, 0.3333, 0.2581], ["O", 0.834, 0.1515, 0.6362], ["N", 0.6977, 0.2069, 0.7386], ["O", 0.7914, 0.0542, 0.7921], ["O", 0.1835, 0.3472, 0.6362], ["O", 0.8408, 0.3152, 0.9143], ["N", 0.0327, 0.052, 0.844], ["Ta", 0.4794, 0.838, 0.6625], ["Mg", 0.6513, 0.4927, 0.9453], ["N", 0.8703, 0.4012, 0.6949], ["Ta", 0.8645, 0.5273, 0.6654], ["O", 0.1843, 0.0452, 0.6905], ["N", 0.9909, 0.9974, 0.961], ["Mg", 0.3331, 0.6773, 0.8826], ["O", 0.4987, 0.6611, 0.6854], ["N", 0.3346, 0.6684, 0.9642], ["N", 0.5553, 0.8899, 0.7451], ["O", 0.4665, 0.8864, 0.8059], ["Mg", 0.3594, 0.5084, 0.9414], ["O", 0.3402, 0.3806, 0.8103], ["Ta", 0.5942, 0.0488, 0.8769], ["Ta", 0.1804, 0.66, 0.9439], ["O", 0.2013, 0.3807, 0.8699], ["O", 0.5057, 0.5046, 0.6372], ["Mg", 0.5089, 0.8291, 0.9388], ["Ta", 0.2101, 0.268, 0.8403], ["Mg", 0.8413, 0.1863, 0.8298], ["O", 0.0507, 0.9273, 0.8976], ["Ta", 0.7626, 0.6603, 0.7692], ["O", 0.6653, 0.8415, 0.6378], ["N", 0.9927, 0.1541, 0.9064], ["Mg", 0.5331, 0.5442, 0.8196], ["O", 0.3055, 0.8147, 0.9172], ["O", 0.0328, 0.3381, 0.7489], ["O", 0.6664, 0.9953, 0.687], ["O", 0.3768, 0.0398, 0.7389], ["O", 0.7611, 0.0349, 0.8618], ["O", 0.3501, 0.1953, 0.6372], ["N", 0.5231, 0.2025, 0.6932], ["O", 0.3205, 0.1946, 0.8598], ["Ta", 0.5167, 0.3236, 0.6642], ["Ta", 0.0157, 0.3394, 0.8953], ["Mg", 0.2078, 0.3539, 0.7723], ["O", 0.1534, 0.8574, 0.6369], ["O", 0.6919, 0.524, 0.7993], ["O", 0.1722, 0.6381, 0.7964], ["Ta", 0.6752, 0.1874, 0.9372], ["O", 0.5404, 0.45, 0.9085], ["Mg", 0.7107, 0.3924, 0.827], ["O", 0.5062, 0.3654, 0.7348], ["O", 0.6596, 0.3212, 0.9639], ["O", 0.4959, 0.4953, 0.9657], ["O", 0.0643, 0.2578, 0.8089], ["O", 0.9805, 0.5066, 0.6357], ["Mg", 0.1742, 0.2031, 0.6631], ["Ta", 0.5874, 0.6129, 0.8828], ["O", 0.6559, 0.6674, 0.7356], ["O", 0.667, 0.0082, 0.9165], ["Ta", 0.0204, 0.3534, 0.7079], ["Mg", 0.1509, 0.1671, 0.9436], ["O", 0.3182, 0.1496, 0.961], ["Mg", 0.8509, 0.2572, 0.771], ["O", 0.5089, 0.0099, 0.9634], ["O", 0.8496, 0.351, 0.807], ["O", 0.8382, 0.6746, 0.6362], ["N", 0.5244, 0.1425, 0.9084], ["O", 0.809, 0.5369, 0.7456], ["O", 0.3519, 0.5113, 0.7456], ["Mg", 0.3463, 0.0019, 0.9393], ["O", 0.4806, 0.6338, 0.853], ["Ta", 0.6079, 0.8835, 0.7833], ["O", 0.2164, 0.1933, 0.7489], ["Ta", 0.6983, 0.3697, 0.7209], ["O", 0.8127, 0.1641, 0.965], ["N", 0.9932, 0.1785, 0.6897], ["O", 0.1906, 0.486, 0.6928], ["Ta", 0.8458, 0.033, 0.6672], ["N", 0.3455, 0.689, 0.6377], ["O", 0.4717, 0.6614, 0.9103], ["Mg", 0.6766, 0.6797, 0.6617], ["O", 0.1865, 0.6332, 0.8529], ["O", 0.1957, 0.8944, 0.8276], ["O", 0.3619, 0.3474, 0.6881], ["O", 0.6606, 0.842, 0.964], ["O", 0.1621, 0.521, 0.9133], ["Ta", 0.5406, 0.0229, 0.7205], ["N", 0.0053, 0.0126, 0.6392], ["Mg", 0.8249, 0.008, 0.9448], ["Ta", 0.0434, 0.8875, 0.667], ["O", 0.616, 0.7141, 0.7908], ["O", 0.9465, 0.3434, 0.8589], ["O", 0.1656, 0.8285, 0.9625], ["O", 0.6735, 0.352, 0.636], ["O", 0.5075, 0.9918, 0.6362], ["Mg", 0.1806, 0.9846, 0.8622], ["O", 0.91, 0.8421, 0.7786], ["O", 0.6167, 0.4819, 0.8549], ["O", 0.4338, 0.8859, 0.8632], ["O", 0.3885, 0.8797, 0.6923], ["N", 0.6757, 0.4987, 0.6835], ["Ta", 0.2732, 0.7778, 0.8238], ["O", 0.7644, 0.7889, 0.8855], ["N", 0.8316, 0.6547, 0.9593], ["O", 0.8538, 0.8581, 0.6816], ["O", 0.1868, 0.3458, 0.9621], ["Mg", 0.9677, 0.0255, 0.7994], ["Ta", 0.33, 0.1698, 0.7225], ["Mg", 0.9807, 0.829, 0.9403], ["O", 0.0135, 0.5137, 0.9646], ["Mg", 0.0515, 0.4735, 0.8234], ["O", 0.6262, 0.2045, 0.8522], ["Ta", 0.4799, 0.5324, 0.7186], ["Mg", 0.5134, 0.2933, 0.8797], ["O", 0.9952, 0.7013, 0.6835], ["Ta", 0.9222, 0.9903, 0.8791], ["Mg", 0.3218, 0.5134, 0.6596]]}, "structure_after_r2scan": {"lattice_angstrom": [[9.228, 5.328, 0.0], [-9.228, 5.328, 0.0], [0.0, 0.0, 45.604]], "sites_fractional": [["Si", 0.9996, 0.5014, 0.6003], ["Si", 0.1654, 0.837, 0.6013], ["Si", 0.0017, 0.0032, 0.6015], ["Si", 0.1699, 0.3364, 0.6013], ["Si", 0.3343, 0.6695, 0.6012], ["Si", 0.3362, 0.1709, 0.6009], ["Si", 0.5009, 0.5011, 0.6013], ["Si", 0.6666, 0.8355, 0.6008], ["Si", 0.5013, 0.9995, 0.6007], ["Si", 0.67, 0.3362, 0.5996], ["Si", 0.8359, 0.67, 0.6003], ["Si", 0.8346, 0.1656, 0.601], ["C", 0.1667, 0.6696, 0.5879], ["C", 0.3348, 0.0023, 0.5881], ["C", 0.1687, 0.1688, 0.5874], ["C", 0.3353, 0.5025, 0.5872], ["C", 0.5015, 0.8349, 0.5865], ["C", 0.5024, 0.3356, 0.587], ["C", 0.6676, 0.6686, 0.5878], ["C", 0.834, 0.0, 0.5871], ["C", 0.6682, 0.168, 0.5877], ["C", 0.8344, 0.5027, 0.5865], ["C", 0.0004, 0.8362, 0.5869], ["C", 0.0011, 0.3344, 0.5878], ["Si", 0.1666, 0.6672, 0.5461], ["Si", 0.3334, 0.0002, 0.5461], ["Si", 0.1669, 0.1668, 0.546], ["Si", 0.3338, 0.5004, 0.546], ["Si", 0.5003, 0.8334, 0.5456], ["Si", 0.5001, 0.3337, 0.5456], ["Si", 0.6666, 0.6671, 0.5459], ["Si", 0.8334, 0.9996, 0.5458], ["Si", 0.6669, 0.1666, 0.5458], ["Si", 0.8334, 0.5006, 0.5454], ["Si", 0.9999, 0.8339, 0.5457], ["Si", 0.0002, 0.3334, 0.546], ["C", 0.1667, 0.5, 0.532], ["C", 0.3333, 0.8333, 0.532], ["C", 0.1667, 1.0, 0.532], ["C", 0.3333, 0.3333, 0.532], ["C", 0.5, 0.6667, 0.532], ["C", 0.5, 0.1667, 0.532], ["C", 0.6667, 0.5, 0.532], ["C", 0.8333, 0.8333, 0.532], ["C", 0.6667, 1.0, 0.532], ["C", 0.8333, 0.3333, 0.532], ["C", 0.0, 0.6667, 0.532], ["C", 0.0, 0.1667, 0.532], ["Si", 0.1667, 0.5, 0.4905], ["Si", 0.3333, 0.8333, 0.4905], ["Si", 0.1667, 1.0, 0.4905], ["Si", 0.3333, 0.3333, 0.4905], ["Si", 0.5, 0.6667, 0.4905], ["Si", 0.5, 0.1667, 0.4905], ["Si", 0.6667, 0.5, 0.4905], ["Si", 0.8333, 0.8333, 0.4905], ["Si", 0.6667, 1.0, 0.4905], ["Si", 0.8333, 0.3333, 0.4905], ["Si", 0.0, 0.6667, 0.4905], ["Si", 0.0, 0.1667, 0.4905], ["C", 0.1667, 0.6667, 0.4767], ["C", 0.3333, 0.0, 0.4767], ["C", 0.1667, 0.1667, 0.4767], ["C", 0.3333, 0.5, 0.4767], ["C", 0.5, 0.8333, 0.4767], ["C", 0.5, 0.3333, 0.4767], ["C", 0.6667, 0.6667, 0.4767], ["C", 0.8333, 0.0, 0.4767], ["C", 0.6667, 0.1667, 0.4767], ["C", 0.8333, 0.5, 0.4767], ["C", 0.0, 0.8333, 0.4767], ["C", 0.0, 0.3333, 0.4767], ["Si", 0.1667, 0.6667, 0.4353], ["Si", 0.3333, 0.0, 0.4353], ["Si", 0.1667, 0.1667, 0.4353], ["Si", 0.3333, 0.5, 0.4353], ["Si", 0.5, 0.8333, 0.4353], ["Si", 0.5, 0.3333, 0.4353], ["Si", 0.6667, 0.6667, 0.4353], ["Si", 0.8333, 0.0, 0.4353], ["Si", 0.6667, 0.1667, 0.4353], ["Si", 0.8333, 0.5, 0.4353], ["Si", 0.0, 0.8333, 0.4353], ["Si", 0.0, 0.3333, 0.4353], ["C", 1.0, 0.5, 0.4216], ["C", 0.1667, 0.8333, 0.4216], ["C", 0.0, 0.0, 0.4216], ["C", 0.1667, 0.3333, 0.4216], ["C", 0.3333, 0.6667, 0.4216], ["C", 0.3333, 0.1667, 0.4216], ["C", 0.5, 0.5, 0.4216], ["C", 0.6667, 0.8333, 0.4216], ["C", 0.5, 1.0, 0.4216], ["C", 0.6667, 0.3333, 0.4216], ["C", 0.8333, 0.6667, 0.4216], ["C", 0.8333, 0.1667, 0.4216], ["Si", 1.0, 0.5, 0.3801], ["Si", 0.1667, 0.8333, 0.3801], ["Si", 0.0, 0.0, 0.3801], ["Si", 0.1667, 0.3333, 0.3801], ["Si", 0.3333, 0.6667, 0.3801], ["Si", 0.3333, 0.1667, 0.3801], ["Si", 0.5, 0.5, 0.3801], ["Si", 0.6667, 0.8333, 0.3801], ["Si", 0.5, 1.0, 0.3801], ["Si", 0.6667, 0.3333, 0.3801], ["Si", 0.8333, 0.6667, 0.3801], ["Si", 0.8333, 0.1667, 0.3801], ["C", 0.1667, 0.6667, 0.3662], ["C", 0.3333, 0.0, 0.3662], ["C", 0.1667, 0.1667, 0.3662], ["C", 0.3333, 0.5, 0.3662], ["C", 0.5, 0.8333, 0.3662], ["C", 0.5, 0.3333, 0.3662], ["C", 0.6667, 0.6667, 0.3662], ["C", 0.8333, 0.0, 0.3662], ["C", 0.6667, 0.1667, 0.3662], ["C", 0.8333, 0.5, 0.3662], ["C", 0.0, 0.8333, 0.3662], ["C", 0.0, 0.3333, 0.3662], ["H", 0.1667, 0.6667, 0.3428], ["H", 0.3333, 0.0, 0.3428], ["H", 0.1667, 0.1667, 0.3428], ["H", 0.3333, 0.5, 0.3428], ["H", 0.5, 0.8333, 0.3428], ["H", 0.5, 0.3333, 0.3428], ["H", 0.6667, 0.6667, 0.3428], ["H", 0.8333, 0.0, 0.3428], ["H", 0.6667, 0.1667, 0.3428], ["H", 0.8333, 0.5, 0.3428], ["H", 0.0, 0.8333, 0.3428], ["H", 0.0, 0.3333, 0.3428], ["Si", 0.9969, 0.4973, 0.0009], ["Si", 0.1624, 0.8302, 0.0007], ["Si", 0.9961, 0.9957, 0.9984], ["Si", 0.1691, 0.3329, 0.9987], ["Si", 0.3328, 0.6638, 0.0023], ["Si", 0.3292, 0.1624, 0.9978], ["Si", 0.4997, 0.4995, 0.0013], ["Si", 0.6653, 0.8301, 0.9999], ["Si", 0.5001, 0.9982, 0.0006], ["Si", 0.6649, 0.3302, 0.0013], ["Si", 0.8314, 0.6626, 0.9962], ["Si", 0.8306, 0.1638, 0.0012], ["C", 0.1647, 0.665, 0.0143], ["C", 0.332, 0.9977, 0.0127], ["C", 0.1657, 0.1649, 0.0127], ["C", 0.3318, 0.4974, 0.0145], ["C", 0.4991, 0.8323, 0.0141], ["C", 0.497, 0.3287, 0.0132], ["C", 0.6672, 0.6655, 0.0136], ["C", 0.8314, 0.998, 0.0139], ["C", 0.6646, 0.1645, 0.0144], ["C", 0.8309, 0.4967, 0.0135], ["C", 0.9975, 0.83, 0.0131], ["C", 0.0003, 0.3312, 0.0128], ["Si", 0.166, 0.6666, 0.0556], ["Si", 0.3327, 0.9998, 0.0549], ["Si", 0.1666, 0.1664, 0.0544], ["Si", 0.3329, 0.4992, 0.0555], ["Si", 0.5001, 0.8332, 0.0554], ["Si", 0.499, 0.3321, 0.0549], ["Si", 0.6677, 0.6669, 0.0547], ["Si", 0.8333, 0.9994, 0.055], ["Si", 0.6662, 0.1662, 0.0556], ["Si", 0.8327, 0.4999, 0.0549], ["Si", 0.9989, 0.8324, 0.0545], ["Si", 0.0003, 0.3327, 0.0549], ["C", 0.1667, 0.5, 0.0689], ["C", 0.3333, 0.8333, 0.0689], ["C", 0.1667, 1.0, 0.0689], ["C", 0.3333, 0.3333, 0.0689], ["C", 0.5, 0.6667, 0.0689], ["C", 0.5, 0.1667, 0.0689], ["C", 0.6667, 0.5, 0.0689], ["C", 0.8333, 0.8333, 0.0689], ["C", 0.6667, 1.0, 0.0689], ["C", 0.8333, 0.3333, 0.0689], ["C", 0.0, 0.6667, 0.0689], ["C", 0.0, 0.1667, 0.0689], ["Si", 0.1667, 0.5, 0.1104], ["Si", 0.3333, 0.8333, 0.1104], ["Si", 0.1667, 1.0, 0.1104], ["Si", 0.3333, 0.3333, 0.1104], ["Si", 0.5, 0.6667, 0.1104], ["Si", 0.5, 0.1667, 0.1104], ["Si", 0.6667, 0.5, 0.1104], ["Si", 0.8333, 0.8333, 0.1104], ["Si", 0.6667, 1.0, 0.1104], ["Si", 0.8333, 0.3333, 0.1104], ["Si", 0.0, 0.6667, 0.1104], ["Si", 0.0, 0.1667, 0.1104], ["C", 0.1667, 0.6667, 0.1243], ["C", 0.3333, 0.0, 0.1243], ["C", 0.1667, 0.1667, 0.1243], ["C", 0.3333, 0.5, 0.1243], ["C", 0.5, 0.8333, 0.1243], ["C", 0.5, 0.3333, 0.1243], ["C", 0.6667, 0.6667, 0.1243], ["C", 0.8333, 0.0, 0.1243], ["C", 0.6667, 0.1667, 0.1243], ["C", 0.8333, 0.5, 0.1243], ["C", 0.0, 0.8333, 0.1243], ["C", 0.0, 0.3333, 0.1243], ["Si", 0.1667, 0.6667, 0.1656], ["Si", 0.3333, 0.0, 0.1656], ["Si", 0.1667, 0.1667, 0.1656], ["Si", 0.3333, 0.5, 0.1656], ["Si", 0.5, 0.8333, 0.1656], ["Si", 0.5, 0.3333, 0.1656], ["Si", 0.6667, 0.6667, 0.1656], ["Si", 0.8333, 0.0, 0.1656], ["Si", 0.6667, 0.1667, 0.1656], ["Si", 0.8333, 0.5, 0.1656], ["Si", 0.0, 0.8333, 0.1656], ["Si", 0.0, 0.3333, 0.1656], ["C", 1.0, 0.5, 0.1793], ["C", 0.1667, 0.8333, 0.1793], ["C", 0.0, 0.0, 0.1793], ["C", 0.1667, 0.3333, 0.1793], ["C", 0.3333, 0.6667, 0.1793], ["C", 0.3333, 0.1667, 0.1793], ["C", 0.5, 0.5, 0.1793], ["C", 0.6667, 0.8333, 0.1793], ["C", 0.5, 1.0, 0.1793], ["C", 0.6667, 0.3333, 0.1793], ["C", 0.8333, 0.6667, 0.1793], ["C", 0.8333, 0.1667, 0.1793], ["Si", 1.0, 0.5, 0.2208], ["Si", 0.1667, 0.8333, 0.2208], ["Si", 0.0, 0.0, 0.2208], ["Si", 0.1667, 0.3333, 0.2208], ["Si", 0.3333, 0.6667, 0.2208], ["Si", 0.3333, 0.1667, 0.2208], ["Si", 0.5, 0.5, 0.2208], ["Si", 0.6667, 0.8333, 0.2208], ["Si", 0.5, 1.0, 0.2208], ["Si", 0.6667, 0.3333, 0.2208], ["Si", 0.8333, 0.6667, 0.2208], ["Si", 0.8333, 0.1667, 0.2208], ["C", 0.1667, 0.6667, 0.2347], ["C", 0.3333, 0.0, 0.2347], ["C", 0.1667, 0.1667, 0.2347], ["C", 0.3333, 0.5, 0.2347], ["C", 0.5, 0.8333, 0.2347], ["C", 0.5, 0.3333, 0.2347], ["C", 0.6667, 0.6667, 0.2347], ["C", 0.8333, 0.0, 0.2347], ["C", 0.6667, 0.1667, 0.2347], ["C", 0.8333, 0.5, 0.2347], ["C", 0.0, 0.8333, 0.2347], ["C", 0.0, 0.3333, 0.2347], ["H", 0.1667, 0.6667, 0.2581], ["H", 0.3333, 0.0, 0.2581], ["H", 0.1667, 0.1667, 0.2581], ["H", 0.3333, 0.5, 0.2581], ["H", 0.5, 0.8333, 0.2581], ["H", 0.5, 0.3333, 0.2581], ["H", 0.6667, 0.6667, 0.2581], ["H", 0.8333, 0.0, 0.2581], ["H", 0.6667, 0.1667, 0.2581], ["H", 0.8333, 0.5, 0.2581], ["H", 0.0, 0.8333, 0.2581], ["H", 0.0, 0.3333, 0.2581], ["O", 0.8323, 0.1475, 0.6366], ["N", 0.6968, 0.1986, 0.7387], ["O", 0.7807, 0.0407, 0.794], ["O", 0.1822, 0.3411, 0.6367], ["O", 0.8412, 0.3085, 0.9138], ["N", 0.0295, 0.0383, 0.8446], ["Ta", 0.4788, 0.8328, 0.6621], ["Mg", 0.6486, 0.4889, 0.9453], ["N", 0.8743, 0.3975, 0.6957], ["Ta", 0.8645, 0.5189, 0.6655], ["O", 0.1801, 0.0333, 0.6907], ["N", 0.9893, 0.9933, 0.9616], ["Mg", 0.3283, 0.6704, 0.8833], ["O", 0.499, 0.6524, 0.6859], ["N", 0.3313, 0.6633, 0.9641], ["N", 0.5545, 0.8829, 0.746], ["O", 0.4553, 0.8661, 0.8063], ["Mg", 0.3582, 0.5024, 0.9414], ["O", 0.3415, 0.3634, 0.8111], ["Ta", 0.5863, 0.0332, 0.8776], ["Ta", 0.1769, 0.6529, 0.9438], ["O", 0.2011, 0.3647, 0.8706], ["O", 0.5054, 0.499, 0.6376], ["Mg", 0.5065, 0.8237, 0.9395], ["Ta", 0.2078, 0.2519, 0.8406], ["Mg", 0.8074, 0.1686, 0.8315], ["O", 0.048, 0.9191, 0.8987], ["Ta", 0.759, 0.6499, 0.7697], ["O", 0.6636, 0.8364, 0.6381], ["N", 0.985, 0.1417, 0.907], ["Mg", 0.5303, 0.5308, 0.8198], ["O", 0.3018, 0.8081, 0.917], ["O", 0.03, 0.3214, 0.7492], ["O", 0.6662, 0.9885, 0.6875], ["O", 0.3778, 0.0312, 0.7392], ["O", 0.7516, 0.0147, 0.8627], ["O", 0.3491, 0.1892, 0.6373], ["N", 0.5233, 0.1917, 0.693], ["O", 0.3162, 0.176, 0.8601], ["Ta", 0.5172, 0.3142, 0.6643], ["Ta", 0.0157, 0.3281, 0.8947], ["Mg", 0.2071, 0.3373, 0.7724], ["O", 0.1519, 0.851, 0.6371], ["O", 0.6898, 0.5141, 0.7999], ["O", 0.1594, 0.6151, 0.796], ["Ta", 0.676, 0.1839, 0.9371], ["O", 0.5286, 0.439, 0.9091], ["Mg", 0.7063, 0.3808, 0.8268], ["O", 0.5048, 0.3538, 0.7349], ["O", 0.6592, 0.3171, 0.9638], ["O", 0.4959, 0.4945, 0.966], ["O", 0.0673, 0.2468, 0.8086], ["O", 0.983, 0.5022, 0.6361], ["Mg", 0.1746, 0.1936, 0.6624], ["Ta", 0.5819, 0.6023, 0.8829], ["O", 0.6514, 0.6535, 0.736], ["O", 0.6629, 0.0007, 0.9171], ["Ta", 0.0224, 0.3455, 0.7085], ["Mg", 0.1498, 0.1618, 0.944], ["O", 0.3174, 0.1456, 0.9613], ["Mg", 0.846, 0.2425, 0.771], ["O", 0.5078, 0.0067, 0.9635], ["O", 0.842, 0.3359, 0.8069], ["O", 0.8393, 0.6722, 0.6369], ["N", 0.5234, 0.1362, 0.9081], ["O", 0.8057, 0.5246, 0.7466], ["O", 0.3532, 0.4992, 0.7474], ["Mg", 0.3446, 0.9968, 0.9395], ["O", 0.4781, 0.6222, 0.8527], ["Ta", 0.6005, 0.8684, 0.7842], ["O", 0.2162, 0.1792, 0.7492], ["Ta", 0.6985, 0.3618, 0.721], ["O", 0.8122, 0.1601, 0.965], ["N", 0.9908, 0.1709, 0.69], ["O", 0.1987, 0.474, 0.695], ["Ta", 0.8452, 0.0273, 0.6669], ["N", 0.3441, 0.6816, 0.6383], ["O", 0.4708, 0.6564, 0.9102], ["Mg", 0.6747, 0.6721, 0.6617], ["O", 0.1836, 0.6109, 0.8525], ["O", 0.175, 0.8634, 0.829], ["O", 0.3608, 0.3333, 0.6886], ["O", 0.6599, 0.8397, 0.9644], ["O", 0.1596, 0.5123, 0.9132], ["Ta", 0.5402, 0.0146, 0.7206], ["N", 0.0029, 0.0065, 0.6395], ["Mg", 0.824, 0.0032, 0.9449], ["Ta", 0.0387, 0.8769, 0.6669], ["O", 0.6085, 0.6982, 0.7908], ["O", 0.944, 0.3244, 0.8583], ["O", 0.1653, 0.8234, 0.9628], ["O", 0.676, 0.3464, 0.6363], ["O", 0.5042, 0.987, 0.6367], ["Mg", 0.1741, 0.9667, 0.8627], ["O", 0.9033, 0.8323, 0.7796], ["O", 0.6139, 0.4677, 0.8557], ["O", 0.4243, 0.8728, 0.8638], ["O", 0.3887, 0.8681, 0.6931], ["N", 0.6755, 0.4893, 0.6841], ["Ta", 0.2598, 0.7542, 0.8233], ["O", 0.7629, 0.774, 0.8857], ["N", 0.83, 0.6503, 0.9596], ["O", 0.8517, 0.8524, 0.6819], ["O", 0.1863, 0.3409, 0.9624], ["Mg", 0.9596, 0.0166, 0.8005], ["Ta", 0.3276, 0.1578, 0.7221], ["Mg", 0.9799, 0.8254, 0.9411], ["O", 0.0115, 0.51, 0.9648], ["Mg", 0.0453, 0.4452, 0.822], ["O", 0.6294, 0.1863, 0.8509], ["Ta", 0.4747, 0.52, 0.7188], ["Mg", 0.507, 0.284, 0.8803], ["O", 0.9928, 0.6935, 0.6841], ["Ta", 0.9186, 0.9778, 0.8794], ["Mg", 0.3225, 0.5061, 0.6598]]}, "definitions": "The barrier for holes is the channel's valence edge less the insulator's, and that for electrons is the insulator's conduction edge less the channel's. By our own rule, the glass's valence edge passes over one filled level for every 20 anions, which in oxides usually puts it 0.2 to 0.7 eV under the highest, and with nitrogen can put it further. Its conduction edge passes over up to as many empty levels that are spread over fewer than ten atoms.", "run_times": ["r²SCAN and HSE06 on the channel's crystal (8 atoms): 8 s on 16 vCPUs (Intel Xeon).", "melt, quench and vibrations of the glass with PET-MAD, 6 runs (109 atoms): 1,885 to 2,444 s each on 4 vCPUs (AMD EPYC).", "r²SCAN relaxation of the glass in the DFT code, 6 runs (109 atoms): 265 to 553 s each on 16 vCPUs (Intel Xeon).", "levels of the glass in the DFT code, once with HSE06 and twice with dielectric-dependent PBE0, 6 runs (109 atoms): 301 to 1,048 s each on 16 vCPUs (Intel Xeon).", "melt and quench of the insulator on the channel with PET-MAD, 10 runs (283 atoms): 1,303 to 3,992 s each on 16 vCPUs (AMD EPYC).", "r²SCAN relaxation of the stack in the DFT code, 10 runs (379 atoms): 223 to 575 s each on 16 vCPUs (Intel Xeon)."]}